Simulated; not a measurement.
{"material": "amorphous Si₀.₈Nd₀.₂O₁.₉ on 4H-SiC", "family": "amorphous insulators on GaN and silicon carbide", "design": {"channel": "4H-SiC", "host": "Si", "guest": "Nd", "share": 0.2, "nitrogen": 0}, "what": "one periodic stack of amorphous Si₀.₈Nd₀.₂O₁.₉ and 4H-SiC(0001), with two interfaces", "formula": "Nd8C120H24O88Si152", "method": "Quenched from the melt with the learned potential PET-MAD, and partly relaxed in r²SCAN (our DFT code) with the channel's inner planes held. The barriers use this stack's line-up, HSE06 edges for the channel, and dielectric-dependent PBE0 edges for the vibrating glass. The channel is two mirrored halves, whose backs are capped with hydrogen and face each other across a gap.", "check_against_measurements": {"summary": "Barriers for holes were compared with 18 photoemission values from three groups, mostly of simple oxides on GaN. A change of insulator within one group's values was 0.63 eV off, against 1.03 eV for predicting no change, but among the metal oxides alone it was hardly better than predicting no change. Barriers for electrons failed the same check (1.6 eV off, no better than no change), and oxynitrides, the interface's own dipole and the other properties are unchecked.", "properties": {"barrier for holes": {"bar": "missed, with an error in a change of 0.63 eV, where 0.5 was allowed and predicting no change gives 1.03", "least_change_taken_as_resolved": "0.65 eV"}}, "failed": {"barrier for electrons": "an error in a change of 1.63 eV, against a bar of 0.50 and 1.60 for predicting no change"}}, "known_limit": "Against 12 measured cases on GaN and SiC, ten of this method's conduction edges were within about 0.8 eV, as often high as low. MgO's was about 3 eV too low, and that of an oxide of Al and Ti 1.5 eV too high. So a change in the barrier for electrons between insulators was no better than predicting none. Where our DFT code holds a lanthanide's 4f shell in the core, it uses pslibrary's PAW files with an added f projector. That projector was set by agreement with VASP, so a repeat in VASP isn't wholly independent.", "caveats": ["The learned potential treated Nd as La. DFT has Nd with its 4f shell in the core, so the edges leave out any 4f levels.", "By our own rule, a cell is partly crystallised if its cations' strongest Bragg peak is over half a perfect crystal's. Glassy ones have 0.15 to 0.4 of it, and some lie between.", "The hybrid's gaps of these glasses can miss those of real films by about 2 eV either way. Silica's is 9.9 eV against a measured 8.9 (Afanas'ev and Stesmans, 2000), and MgO's barriers on GaN are 2.3 eV for holes and 0.1 for electrons, against a measured 1.2 and 2.8 (Supardan and colleagues, 2019)."], "against_photoemission": "This very pair wasn't compared. In the check's SiO₂ on 4H-SiC, the insulator's conduction edge over the channel's valence edge is 0.13 eV above one group's measured value, and the barrier for holes is 0.88 eV above one group's measured value. This design may miss by another amount.", "quench_ps": 13.8, "partly_crystallised": false, "strongest_bragg_peak_of_the_cations": 0.164, "barriers_ev": {"electrons": 1.981, "holes": 2.823}, "r2scan_gap_at_one_k_point_ev": 2.561, "largest_force_left_ev_angstrom": 0.75, "structure_from_learned_potential": {"lattice_angstrom": [[9.228, 5.328, 0.0], [-9.228, 5.328, 0.0], [0.0, 0.0, 47.411]], "sites_fractional": [["Si", 0.999, 0.5025, 0.5764], ["Si", 0.1707, 0.8364, 0.5789], ["Si", 0.9984, 0.0003, 0.5778], ["Si", 0.1631, 0.3347, 0.5773], ["Si", 0.3328, 0.6641, 0.5778], ["Si", 0.3343, 0.169, 0.5774], ["Si", 0.4975, 0.4964, 0.5781], ["Si", 0.6652, 0.8326, 0.5777], ["Si", 0.4967, 0.9957, 0.579], ["Si", 0.6557, 0.3309, 0.5793], ["Si", 0.8325, 0.6688, 0.5786], ["Si", 0.8337, 0.1719, 0.578], ["C", 0.1672, 0.6691, 0.5648], ["C", 0.3342, 0.0013, 0.5649], ["C", 0.1645, 0.1666, 0.5655], ["C", 0.3322, 0.4977, 0.5646], ["C", 0.5001, 0.8329, 0.5648], ["C", 0.497, 0.3338, 0.5632], ["C", 0.6648, 0.6658, 0.5651], ["C", 0.8316, 0.0019, 0.5652], ["C", 0.6633, 0.1657, 0.5664], ["C", 0.8285, 0.4997, 0.5661], ["C", 0.0014, 0.8339, 0.5654], ["C", 0.998, 0.3349, 0.5632], ["Si", 0.1669, 0.6674, 0.525], ["Si", 0.3337, 0.0002, 0.5251], ["Si", 0.1662, 0.1667, 0.5251], ["Si", 0.3332, 0.4993, 0.5249], ["Si", 0.5003, 0.8335, 0.525], ["Si", 0.4996, 0.3336, 0.5245], ["Si", 0.6661, 0.6661, 0.525], ["Si", 0.8329, 0.0005, 0.525], ["Si", 0.6657, 0.1664, 0.5256], ["Si", 0.8318, 0.4999, 0.5254], ["Si", 0.0006, 0.8332, 0.5252], ["Si", 0.9996, 0.3334, 0.5242], ["C", 0.1667, 0.5, 0.5117], ["C", 0.3333, 0.8333, 0.5117], ["C", 0.1667, 1.0, 0.5117], ["C", 0.3333, 0.3333, 0.5117], ["C", 0.5, 0.6667, 0.5117], ["C", 0.5, 0.1667, 0.5117], ["C", 0.6667, 0.5, 0.5117], ["C", 0.8333, 0.8333, 0.5117], ["C", 0.6667, 1.0, 0.5117], ["C", 0.8333, 0.3333, 0.5117], ["C", 0.0, 0.6667, 0.5117], ["C", 0.0, 0.1667, 0.5117], ["Si", 0.1667, 0.5, 0.4718], ["Si", 0.3333, 0.8333, 0.4718], ["Si", 0.1667, 1.0, 0.4718], ["Si", 0.3333, 0.3333, 0.4718], ["Si", 0.5, 0.6667, 0.4718], ["Si", 0.5, 0.1667, 0.4718], ["Si", 0.6667, 0.5, 0.4718], ["Si", 0.8333, 0.8333, 0.4718], ["Si", 0.6667, 1.0, 0.4718], ["Si", 0.8333, 0.3333, 0.4718], ["Si", 0.0, 0.6667, 0.4718], ["Si", 0.0, 0.1667, 0.4718], ["C", 0.1667, 0.6667, 0.4585], ["C", 0.3333, 0.0, 0.4585], ["C", 0.1667, 0.1667, 0.4585], ["C", 0.3333, 0.5, 0.4585], ["C", 0.5, 0.8333, 0.4585], ["C", 0.5, 0.3333, 0.4585], ["C", 0.6667, 0.6667, 0.4585], ["C", 0.8333, 0.0, 0.4585], ["C", 0.6667, 0.1667, 0.4585], ["C", 0.8333, 0.5, 0.4585], ["C", 0.0, 0.8333, 0.4585], ["C", 0.0, 0.3333, 0.4585], ["Si", 0.1667, 0.6667, 0.4187], ["Si", 0.3333, 0.0, 0.4187], ["Si", 0.1667, 0.1667, 0.4187], ["Si", 0.3333, 0.5, 0.4187], ["Si", 0.5, 0.8333, 0.4187], ["Si", 0.5, 0.3333, 0.4187], ["Si", 0.6667, 0.6667, 0.4187], ["Si", 0.8333, 0.0, 0.4187], ["Si", 0.6667, 0.1667, 0.4187], ["Si", 0.8333, 0.5, 0.4187], ["Si", 0.0, 0.8333, 0.4187], ["Si", 0.0, 0.3333, 0.4187], ["C", 1.0, 0.5, 0.4055], ["C", 0.1667, 0.8333, 0.4055], ["C", 0.0, 0.0, 0.4055], ["C", 0.1667, 0.3333, 0.4055], ["C", 0.3333, 0.6667, 0.4055], ["C", 0.3333, 0.1667, 0.4055], ["C", 0.5, 0.5, 0.4055], ["C", 0.6667, 0.8333, 0.4055], ["C", 0.5, 1.0, 0.4055], ["C", 0.6667, 0.3333, 0.4055], ["C", 0.8333, 0.6667, 0.4055], ["C", 0.8333, 0.1667, 0.4055], ["Si", 1.0, 0.5, 0.3656], ["Si", 0.1667, 0.8333, 0.3656], ["Si", 0.0, 0.0, 0.3656], ["Si", 0.1667, 0.3333, 0.3656], ["Si", 0.3333, 0.6667, 0.3656], ["Si", 0.3333, 0.1667, 0.3656], ["Si", 0.5, 0.5, 0.3656], ["Si", 0.6667, 0.8333, 0.3656], ["Si", 0.5, 1.0, 0.3656], ["Si", 0.6667, 0.3333, 0.3656], ["Si", 0.8333, 0.6667, 0.3656], ["Si", 0.8333, 0.1667, 0.3656], ["C", 0.1667, 0.6667, 0.3523], ["C", 0.3333, 0.0, 0.3523], ["C", 0.1667, 0.1667, 0.3523], ["C", 0.3333, 0.5, 0.3523], ["C", 0.5, 0.8333, 0.3523], ["C", 0.5, 0.3333, 0.3523], ["C", 0.6667, 0.6667, 0.3523], ["C", 0.8333, 0.0, 0.3523], ["C", 0.6667, 0.1667, 0.3523], ["C", 0.8333, 0.5, 0.3523], ["C", 0.0, 0.8333, 0.3523], ["C", 0.0, 0.3333, 0.3523], ["H", 0.1667, 0.6667, 0.3297], ["H", 0.3333, 0.0, 0.3297], ["H", 0.1667, 0.1667, 0.3297], ["H", 0.3333, 0.5, 0.3297], ["H", 0.5, 0.8333, 0.3297], ["H", 0.5, 0.3333, 0.3297], ["H", 0.6667, 0.6667, 0.3297], ["H", 0.8333, 0.0, 0.3297], ["H", 0.6667, 0.1667, 0.3297], ["H", 0.8333, 0.5, 0.3297], ["H", 0.0, 0.8333, 0.3297], ["H", 0.0, 0.3333, 0.3297], ["Si", 0.0018, 0.5042, 0.0006], ["Si", 0.1699, 0.8435, 0.9988], ["Si", 0.0019, 0.0083, 0.999], ["Si", 0.165, 0.3343, 0.0016], ["Si", 0.3385, 0.6667, 0.0001], ["Si", 0.34, 0.1756, 0.9992], ["Si", 0.4989, 0.501, 0.0014], ["Si", 0.6717, 0.8388, 0.0004], ["Si", 0.4999, 0.9968, 0.0018], ["Si", 0.6639, 0.3319, 0.0011], ["Si", 0.8334, 0.6644, 0.9991], ["Si", 0.8353, 0.1693, 0.001], ["C", 0.1713, 0.6734, 0.0117], ["C", 0.3356, 0.0056, 0.0129], ["C", 0.1705, 0.1688, 0.0131], ["C", 0.3322, 0.4999, 0.0143], ["C", 0.5024, 0.832, 0.0142], ["C", 0.5018, 0.337, 0.0143], ["C", 0.6692, 0.6687, 0.0125], ["C", 0.8363, 0.0037, 0.014], ["C", 0.667, 0.1664, 0.0134], ["C", 0.833, 0.4998, 0.0134], ["C", 0.9991, 0.8364, 0.0114], ["C", 0.0001, 0.3376, 0.0142], ["Si", 0.1678, 0.6683, 0.0526], ["Si", 0.3332, 0.001, 0.053], ["Si", 0.1675, 0.1667, 0.053], ["Si", 0.3329, 0.4998, 0.0536], ["Si", 0.5004, 0.8328, 0.0536], ["Si", 0.4998, 0.3337, 0.0536], ["Si", 0.6676, 0.6672, 0.0529], ["Si", 0.834, 0.0005, 0.0534], ["Si", 0.6669, 0.1666, 0.0534], ["Si", 0.8331, 0.4999, 0.0532], ["Si", 0.9996, 0.8341, 0.0524], ["Si", 0.9999, 0.3342, 0.0536], ["C", 0.1667, 0.5, 0.0663], ["C", 0.3333, 0.8333, 0.0663], ["C", 0.1667, 1.0, 0.0663], ["C", 0.3333, 0.3333, 0.0663], ["C", 0.5, 0.6667, 0.0663], ["C", 0.5, 0.1667, 0.0663], ["C", 0.6667, 0.5, 0.0663], ["C", 0.8333, 0.8333, 0.0663], ["C", 0.6667, 1.0, 0.0663], ["C", 0.8333, 0.3333, 0.0663], ["C", 0.0, 0.6667, 0.0663], ["C", 0.0, 0.1667, 0.0663], ["Si", 0.1667, 0.5, 0.1062], ["Si", 0.3333, 0.8333, 0.1062], ["Si", 0.1667, 1.0, 0.1062], ["Si", 0.3333, 0.3333, 0.1062], ["Si", 0.5, 0.6667, 0.1062], ["Si", 0.5, 0.1667, 0.1062], ["Si", 0.6667, 0.5, 0.1062], ["Si", 0.8333, 0.8333, 0.1062], ["Si", 0.6667, 1.0, 0.1062], ["Si", 0.8333, 0.3333, 0.1062], ["Si", 0.0, 0.6667, 0.1062], ["Si", 0.0, 0.1667, 0.1062], ["C", 0.1667, 0.6667, 0.1195], ["C", 0.3333, 0.0, 0.1195], ["C", 0.1667, 0.1667, 0.1195], ["C", 0.3333, 0.5, 0.1195], ["C", 0.5, 0.8333, 0.1195], ["C", 0.5, 0.3333, 0.1195], ["C", 0.6667, 0.6667, 0.1195], ["C", 0.8333, 0.0, 0.1195], ["C", 0.6667, 0.1667, 0.1195], ["C", 0.8333, 0.5, 0.1195], ["C", 0.0, 0.8333, 0.1195], ["C", 0.0, 0.3333, 0.1195], ["Si", 0.1667, 0.6667, 0.1593], ["Si", 0.3333, 0.0, 0.1593], ["Si", 0.1667, 0.1667, 0.1593], ["Si", 0.3333, 0.5, 0.1593], ["Si", 0.5, 0.8333, 0.1593], ["Si", 0.5, 0.3333, 0.1593], ["Si", 0.6667, 0.6667, 0.1593], ["Si", 0.8333, 0.0, 0.1593], ["Si", 0.6667, 0.1667, 0.1593], ["Si", 0.8333, 0.5, 0.1593], ["Si", 0.0, 0.8333, 0.1593], ["Si", 0.0, 0.3333, 0.1593], ["C", 1.0, 0.5, 0.1725], ["C", 0.1667, 0.8333, 0.1725], ["C", 0.0, 0.0, 0.1725], ["C", 0.1667, 0.3333, 0.1725], ["C", 0.3333, 0.6667, 0.1725], ["C", 0.3333, 0.1667, 0.1725], ["C", 0.5, 0.5, 0.1725], ["C", 0.6667, 0.8333, 0.1725], ["C", 0.5, 1.0, 0.1725], ["C", 0.6667, 0.3333, 0.1725], ["C", 0.8333, 0.6667, 0.1725], ["C", 0.8333, 0.1667, 0.1725], ["Si", 1.0, 0.5, 0.2124], ["Si", 0.1667, 0.8333, 0.2124], ["Si", 0.0, 0.0, 0.2124], ["Si", 0.1667, 0.3333, 0.2124], ["Si", 0.3333, 0.6667, 0.2124], ["Si", 0.3333, 0.1667, 0.2124], ["Si", 0.5, 0.5, 0.2124], ["Si", 0.6667, 0.8333, 0.2124], ["Si", 0.5, 1.0, 0.2124], ["Si", 0.6667, 0.3333, 0.2124], ["Si", 0.8333, 0.6667, 0.2124], ["Si", 0.8333, 0.1667, 0.2124], ["C", 0.1667, 0.6667, 0.2257], ["C", 0.3333, 0.0, 0.2257], ["C", 0.1667, 0.1667, 0.2257], ["C", 0.3333, 0.5, 0.2257], ["C", 0.5, 0.8333, 0.2257], ["C", 0.5, 0.3333, 0.2257], ["C", 0.6667, 0.6667, 0.2257], ["C", 0.8333, 0.0, 0.2257], ["C", 0.6667, 0.1667, 0.2257], ["C", 0.8333, 0.5, 0.2257], ["C", 0.0, 0.8333, 0.2257], ["C", 0.0, 0.3333, 0.2257], ["H", 0.1667, 0.6667, 0.2483], ["H", 0.3333, 0.0, 0.2483], ["H", 0.1667, 0.1667, 0.2483], ["H", 0.3333, 0.5, 0.2483], ["H", 0.5, 0.8333, 0.2483], ["H", 0.5, 0.3333, 0.2483], ["H", 0.6667, 0.6667, 0.2483], ["H", 0.8333, 0.0, 0.2483], ["H", 0.6667, 0.1667, 0.2483], ["H", 0.8333, 0.5, 0.2483], ["H", 0.0, 0.8333, 0.2483], ["H", 0.0, 0.3333, 0.2483], ["Si", 0.2128, 0.6514, 0.8153], ["O", 0.4739, 0.4869, 0.7873], ["O", 0.8755, 0.1178, 0.6728], ["Si", 0.677, 0.8485, 0.932], ["O", 0.8328, 0.8537, 0.6587], ["O", 0.8109, 0.8795, 0.765], ["O", 0.9076, 0.3128, 0.7077], ["O", 0.4814, 0.9716, 0.6138], ["O", 0.7542, 0.0649, 0.7901], ["Si", 0.8346, 0.584, 0.714], ["O", 0.482, 0.052, 0.7165], ["O", 0.2659, 0.2785, 0.8189], ["Si", 0.696, 0.4399, 0.8146], ["Si", 0.9378, 0.3919, 0.8378], ["Si", 0.6817, 0.9097, 0.7735], ["Si", 0.9132, 0.2087, 0.787], ["O", 0.7734, 0.548, 0.8817], ["O", 0.4947, 0.48, 0.6131], ["O", 0.0604, 0.9904, 0.8127], ["Nd", 0.4137, 0.4899, 0.8778], ["Si", 0.2459, 0.6487, 0.7514], ["O", 0.6454, 0.3205, 0.967], ["Si", 0.5519, 0.4284, 0.6871], ["O", 0.1923, 0.9836, 0.9109], ["O", 0.8897, 0.7695, 0.8424], ["O", 0.8232, 0.9248, 0.9155], ["O", 0.6431, 0.705, 0.871], ["O", 0.2889, 0.1786, 0.7766], ["O", 0.1933, 0.8494, 0.6136], ["O", 0.4862, 0.4983, 0.9672], ["O", 0.4017, 0.3178, 0.7037], ["O", 0.7959, 0.5524, 0.7915], ["O", 0.305, 0.7763, 0.6581], ["Si", 0.4193, 0.5709, 0.9459], ["O", 0.0055, 0.0419, 0.9648], ["O", 0.1394, 0.3386, 0.6116], ["O", 0.9553, 0.351, 0.8689], ["O", 0.3188, 0.8366, 0.9247], ["O", 0.6833, 0.829, 0.6131], ["Si", 0.3342, 0.8985, 0.6344], ["O", 0.8485, 0.0049, 0.8441], ["O", 0.3033, 0.4675, 0.9238], ["O", 0.3774, 0.6235, 0.7591], ["O", 0.4928, 0.9739, 0.9684], ["O", 0.3341, 0.048, 0.8588], ["O", 0.2804, 0.8155, 0.8234], ["O", 0.1693, 0.074, 0.6852], ["Si", 0.1507, 0.148, 0.7971], ["O", 0.6177, 0.3219, 0.6125], ["Si", 0.4002, 0.3191, 0.7961], ["Nd", 0.9995, 0.7539, 0.7866], ["O", 0.6406, 0.5182, 0.8365], ["Si", 0.8729, 0.8486, 0.7356], ["O", 0.9614, 0.6802, 0.6927], ["O", 0.8343, 0.4414, 0.9236], ["O", 0.568, 0.5805, 0.6798], ["O", 0.967, 0.2917, 0.8162], ["O", 0.622, 0.9038, 0.6757], ["Si", 0.4423, 0.6196, 0.7895], ["O", 0.039, 0.1724, 0.7787], ["O", 0.355, 0.6538, 0.9659], ["O", 0.3423, 0.6617, 0.6111], ["Si", 0.4635, 0.9619, 0.7449], ["Si", 0.9953, 0.2779, 0.6832], ["O", 0.561, 0.3371, 0.6594], ["O", 0.2585, 0.5638, 0.8725], ["Si", 0.9147, 0.5753, 0.9452], ["O", 0.569, 0.382, 0.9191], ["O", 0.6827, 0.8498, 0.9664], ["Si", 0.8361, 0.8396, 0.6252], ["Si", 0.4657, 0.3252, 0.6298], ["Nd", 0.1129, 0.4954, 0.9065], ["Si", 0.001, 0.1849, 0.9519], ["O", 0.365, 0.1998, 0.9646], ["O", 0.6773, 0.2494, 0.8841], ["O", 0.1504, 0.3057, 0.6927], ["O", 0.3079, 0.2488, 0.8869], ["O", 0.33, 0.3241, 0.6521], ["O", 0.773, 0.6752, 0.731], ["O", 0.1347, 0.5159, 0.7323], ["Si", 0.7875, 0.9442, 0.68], ["O", 0.9762, 0.9825, 0.6123], ["O", 0.5527, 0.682, 0.9258], ["O", 0.9003, 0.5244, 0.7391], ["O", 0.1612, 0.6456, 0.7808], ["O", 0.603, 0.9484, 0.9212], ["O", 0.8371, 0.6444, 0.9643], ["Si", 0.7061, 0.3934, 0.8991], ["O", 0.5791, 0.7797, 0.7955], ["O", 0.3221, 0.5858, 0.8139], ["O", 0.3436, 0.1827, 0.6116], ["O", 0.9991, 0.5182, 0.966], ["Nd", 0.1914, 0.8828, 0.6941], ["O", 0.6908, 0.4358, 0.7039], ["Si", 0.742, 0.6469, 0.8595], ["O", 0.7745, 0.3597, 0.8294], ["Nd", 0.8156, 0.1024, 0.8866], ["O", 0.0012, 0.2289, 0.9199], ["O", 0.0374, 0.6977, 0.9241], ["O", 0.0738, 0.0201, 0.8682], ["Nd", 0.6033, 0.1336, 0.6743], ["O", 0.8544, 0.2022, 0.6128], ["O", 0.5362, 0.298, 0.8051], ["Si", 0.1782, 0.8569, 0.9305], ["Si", 0.5102, 0.2602, 0.9443], ["O", 0.0109, 0.3785, 0.6567], ["O", 0.3056, 0.805, 0.7366], ["O", 0.8349, 0.6952, 0.6134], ["Si", 0.2599, 0.2456, 0.6823], ["O", 0.5921, 0.9173, 0.7469], ["O", 0.8473, 0.9362, 0.711], ["O", 0.3763, 0.0321, 0.6566], ["O", 0.0, 0.4912, 0.6108], ["Nd", 0.4694, 0.0434, 0.8249], ["Si", 0.4755, 0.968, 0.9347], ["Si", 0.0021, 0.3511, 0.6233], ["O", 0.1419, 0.3225, 0.9676], ["Nd", 0.454, 0.6657, 0.6512], ["O", 0.4878, 0.1195, 0.9272], ["Si", 0.9606, 0.4141, 0.7356], ["Si", 0.2378, 0.0813, 0.881], ["O", 0.0328, 0.8784, 0.7439], ["Si", 0.9597, 0.9485, 0.8435], ["O", 0.8537, 0.1731, 0.9668], ["O", 0.0536, 0.5601, 0.8296], ["O", 0.1716, 0.8712, 0.9647], ["O", 0.9085, 0.3119, 0.7629], ["O", 0.4454, 0.0098, 0.7758]]}, "structure_after_r2scan": {"lattice_angstrom": [[9.228, 5.328, 0.0], [-9.228, 5.328, 0.0], [0.0, 0.0, 47.411]], "sites_fractional": [["Si", 0.9986, 0.4997, 0.5768], ["Si", 0.1706, 0.8335, 0.579], ["Si", 0.9976, 0.9976, 0.578], ["Si", 0.1629, 0.3326, 0.5771], ["Si", 0.3336, 0.6621, 0.5781], ["Si", 0.3332, 0.1656, 0.5769], ["Si", 0.4955, 0.4928, 0.5784], ["Si", 0.6645, 0.8303, 0.5775], ["Si", 0.4966, 0.9943, 0.5788], ["Si", 0.6553, 0.3288, 0.579], ["Si", 0.8319, 0.6659, 0.5783], ["Si", 0.8334, 0.1696, 0.578], ["C", 0.1669, 0.6664, 0.5652], ["C", 0.3334, 0.9985, 0.5648], ["C", 0.1635, 0.1642, 0.5655], ["C", 0.3317, 0.4959, 0.5646], ["C", 0.4998, 0.8314, 0.5648], ["C", 0.4959, 0.3315, 0.5631], ["C", 0.6635, 0.6629, 0.5652], ["C", 0.8314, 0.9999, 0.5653], ["C", 0.6634, 0.1641, 0.5663], ["C", 0.8288, 0.4976, 0.5661], ["C", 0.0016, 0.8319, 0.5655], ["C", 0.9977, 0.3329, 0.5632], ["Si", 0.1668, 0.6669, 0.5252], ["Si", 0.3336, 0.9996, 0.525], ["Si", 0.1659, 0.1661, 0.5251], ["Si", 0.3331, 0.499, 0.525], ["Si", 0.5003, 0.8332, 0.525], ["Si", 0.4994, 0.3333, 0.5244], ["Si", 0.6655, 0.6654, 0.5251], ["Si", 0.8328, 0.0003, 0.5251], ["Si", 0.6657, 0.1659, 0.5256], ["Si", 0.832, 0.4996, 0.5254], ["Si", 0.0008, 0.833, 0.5253], ["Si", 0.9996, 0.3332, 0.5243], ["C", 0.1667, 0.5, 0.5117], ["C", 0.3333, 0.8333, 0.5117], ["C", 0.1667, 1.0, 0.5117], ["C", 0.3333, 0.3333, 0.5117], ["C", 0.5, 0.6667, 0.5117], ["C", 0.5, 0.1667, 0.5117], ["C", 0.6667, 0.5, 0.5117], ["C", 0.8333, 0.8333, 0.5117], ["C", 0.6667, 1.0, 0.5117], ["C", 0.8333, 0.3333, 0.5117], ["C", 0.0, 0.6667, 0.5117], ["C", 0.0, 0.1667, 0.5117], ["Si", 0.1667, 0.5, 0.4718], ["Si", 0.3333, 0.8333, 0.4718], ["Si", 0.1667, 1.0, 0.4718], ["Si", 0.3333, 0.3333, 0.4718], ["Si", 0.5, 0.6667, 0.4718], ["Si", 0.5, 0.1667, 0.4718], ["Si", 0.6667, 0.5, 0.4718], ["Si", 0.8333, 0.8333, 0.4718], ["Si", 0.6667, 1.0, 0.4718], ["Si", 0.8333, 0.3333, 0.4718], ["Si", 0.0, 0.6667, 0.4718], ["Si", 0.0, 0.1667, 0.4718], ["C", 0.1667, 0.6667, 0.4585], ["C", 0.3333, 0.0, 0.4585], ["C", 0.1667, 0.1667, 0.4585], ["C", 0.3333, 0.5, 0.4585], ["C", 0.5, 0.8333, 0.4585], ["C", 0.5, 0.3333, 0.4585], ["C", 0.6667, 0.6667, 0.4585], ["C", 0.8333, 0.0, 0.4585], ["C", 0.6667, 0.1667, 0.4585], ["C", 0.8333, 0.5, 0.4585], ["C", 0.0, 0.8333, 0.4585], ["C", 0.0, 0.3333, 0.4585], ["Si", 0.1667, 0.6667, 0.4187], ["Si", 0.3333, 0.0, 0.4187], ["Si", 0.1667, 0.1667, 0.4187], ["Si", 0.3333, 0.5, 0.4187], ["Si", 0.5, 0.8333, 0.4187], ["Si", 0.5, 0.3333, 0.4187], ["Si", 0.6667, 0.6667, 0.4187], ["Si", 0.8333, 0.0, 0.4187], ["Si", 0.6667, 0.1667, 0.4187], ["Si", 0.8333, 0.5, 0.4187], ["Si", 0.0, 0.8333, 0.4187], ["Si", 0.0, 0.3333, 0.4187], ["C", 1.0, 0.5, 0.4055], ["C", 0.1667, 0.8333, 0.4055], ["C", 0.0, 0.0, 0.4055], ["C", 0.1667, 0.3333, 0.4055], ["C", 0.3333, 0.6667, 0.4055], ["C", 0.3333, 0.1667, 0.4055], ["C", 0.5, 0.5, 0.4055], ["C", 0.6667, 0.8333, 0.4055], ["C", 0.5, 1.0, 0.4055], ["C", 0.6667, 0.3333, 0.4055], ["C", 0.8333, 0.6667, 0.4055], ["C", 0.8333, 0.1667, 0.4055], ["Si", 1.0, 0.5, 0.3656], ["Si", 0.1667, 0.8333, 0.3656], ["Si", 0.0, 0.0, 0.3656], ["Si", 0.1667, 0.3333, 0.3656], ["Si", 0.3333, 0.6667, 0.3656], ["Si", 0.3333, 0.1667, 0.3656], ["Si", 0.5, 0.5, 0.3656], ["Si", 0.6667, 0.8333, 0.3656], ["Si", 0.5, 1.0, 0.3656], ["Si", 0.6667, 0.3333, 0.3656], ["Si", 0.8333, 0.6667, 0.3656], ["Si", 0.8333, 0.1667, 0.3656], ["C", 0.1667, 0.6667, 0.3523], ["C", 0.3333, 0.0, 0.3523], ["C", 0.1667, 0.1667, 0.3523], ["C", 0.3333, 0.5, 0.3523], ["C", 0.5, 0.8333, 0.3523], ["C", 0.5, 0.3333, 0.3523], ["C", 0.6667, 0.6667, 0.3523], ["C", 0.8333, 0.0, 0.3523], ["C", 0.6667, 0.1667, 0.3523], ["C", 0.8333, 0.5, 0.3523], ["C", 0.0, 0.8333, 0.3523], ["C", 0.0, 0.3333, 0.3523], ["H", 0.1667, 0.6667, 0.3297], ["H", 0.3333, 0.0, 0.3297], ["H", 0.1667, 0.1667, 0.3297], ["H", 0.3333, 0.5, 0.3297], ["H", 0.5, 0.8333, 0.3297], ["H", 0.5, 0.3333, 0.3297], ["H", 0.6667, 0.6667, 0.3297], ["H", 0.8333, 0.0, 0.3297], ["H", 0.6667, 0.1667, 0.3297], ["H", 0.8333, 0.5, 0.3297], ["H", 0.0, 0.8333, 0.3297], ["H", 0.0, 0.3333, 0.3297], ["Si", 0.0018, 0.5026, 0.0006], ["Si", 0.1699, 0.8414, 0.9984], ["Si", 0.0012, 0.0072, 0.9987], ["Si", 0.1649, 0.3337, 0.0013], ["Si", 0.337, 0.6654, 0.0001], ["Si", 0.3392, 0.1738, 0.9991], ["Si", 0.4968, 0.4997, 0.0004], ["Si", 0.6712, 0.8369, 0.0002], ["Si", 0.5005, 0.9956, 0.0016], ["Si", 0.6633, 0.3308, 0.0009], ["Si", 0.834, 0.6636, 0.9988], ["Si", 0.8348, 0.1685, 0.001], ["C", 0.1705, 0.6723, 0.0117], ["C", 0.3356, 0.004, 0.0126], ["C", 0.1701, 0.168, 0.0129], ["C", 0.3317, 0.4991, 0.0141], ["C", 0.502, 0.8309, 0.014], ["C", 0.5013, 0.3368, 0.0139], ["C", 0.6684, 0.6666, 0.0119], ["C", 0.8352, 0.0021, 0.0139], ["C", 0.6666, 0.1657, 0.0132], ["C", 0.8327, 0.4987, 0.0132], ["C", 0.9994, 0.8358, 0.011], ["C", 0.0002, 0.3366, 0.0142], ["Si", 0.1678, 0.668, 0.0525], ["Si", 0.3333, 0.0008, 0.0528], ["Si", 0.1675, 0.1665, 0.0529], ["Si", 0.3328, 0.4996, 0.0535], ["Si", 0.5004, 0.8324, 0.0534], ["Si", 0.4998, 0.3338, 0.0533], ["Si", 0.6673, 0.6665, 0.0526], ["Si", 0.8337, 0.0001, 0.0532], ["Si", 0.6669, 0.1664, 0.0532], ["Si", 0.8328, 0.4995, 0.053], ["Si", 0.9996, 0.834, 0.0522], ["Si", 0.9998, 0.3341, 0.0535], ["C", 0.1667, 0.5, 0.0663], ["C", 0.3333, 0.8333, 0.0663], ["C", 0.1667, 1.0, 0.0663], ["C", 0.3333, 0.3333, 0.0663], ["C", 0.5, 0.6667, 0.0663], ["C", 0.5, 0.1667, 0.0663], ["C", 0.6667, 0.5, 0.0663], ["C", 0.8333, 0.8333, 0.0663], ["C", 0.6667, 1.0, 0.0663], ["C", 0.8333, 0.3333, 0.0663], ["C", 0.0, 0.6667, 0.0663], ["C", 0.0, 0.1667, 0.0663], ["Si", 0.1667, 0.5, 0.1062], ["Si", 0.3333, 0.8333, 0.1062], ["Si", 0.1667, 1.0, 0.1062], ["Si", 0.3333, 0.3333, 0.1062], ["Si", 0.5, 0.6667, 0.1062], ["Si", 0.5, 0.1667, 0.1062], ["Si", 0.6667, 0.5, 0.1062], ["Si", 0.8333, 0.8333, 0.1062], ["Si", 0.6667, 1.0, 0.1062], ["Si", 0.8333, 0.3333, 0.1062], ["Si", 0.0, 0.6667, 0.1062], ["Si", 0.0, 0.1667, 0.1062], ["C", 0.1667, 0.6667, 0.1195], ["C", 0.3333, 0.0, 0.1195], ["C", 0.1667, 0.1667, 0.1195], ["C", 0.3333, 0.5, 0.1195], ["C", 0.5, 0.8333, 0.1195], ["C", 0.5, 0.3333, 0.1195], ["C", 0.6667, 0.6667, 0.1195], ["C", 0.8333, 0.0, 0.1195], ["C", 0.6667, 0.1667, 0.1195], ["C", 0.8333, 0.5, 0.1195], ["C", 0.0, 0.8333, 0.1195], ["C", 0.0, 0.3333, 0.1195], ["Si", 0.1667, 0.6667, 0.1593], ["Si", 0.3333, 0.0, 0.1593], ["Si", 0.1667, 0.1667, 0.1593], ["Si", 0.3333, 0.5, 0.1593], ["Si", 0.5, 0.8333, 0.1593], ["Si", 0.5, 0.3333, 0.1593], ["Si", 0.6667, 0.6667, 0.1593], ["Si", 0.8333, 0.0, 0.1593], ["Si", 0.6667, 0.1667, 0.1593], ["Si", 0.8333, 0.5, 0.1593], ["Si", 0.0, 0.8333, 0.1593], ["Si", 0.0, 0.3333, 0.1593], ["C", 1.0, 0.5, 0.1725], ["C", 0.1667, 0.8333, 0.1725], ["C", 0.0, 0.0, 0.1725], ["C", 0.1667, 0.3333, 0.1725], ["C", 0.3333, 0.6667, 0.1725], ["C", 0.3333, 0.1667, 0.1725], ["C", 0.5, 0.5, 0.1725], ["C", 0.6667, 0.8333, 0.1725], ["C", 0.5, 1.0, 0.1725], ["C", 0.6667, 0.3333, 0.1725], ["C", 0.8333, 0.6667, 0.1725], ["C", 0.8333, 0.1667, 0.1725], ["Si", 1.0, 0.5, 0.2124], ["Si", 0.1667, 0.8333, 0.2124], ["Si", 0.0, 0.0, 0.2124], ["Si", 0.1667, 0.3333, 0.2124], ["Si", 0.3333, 0.6667, 0.2124], ["Si", 0.3333, 0.1667, 0.2124], ["Si", 0.5, 0.5, 0.2124], ["Si", 0.6667, 0.8333, 0.2124], ["Si", 0.5, 1.0, 0.2124], ["Si", 0.6667, 0.3333, 0.2124], ["Si", 0.8333, 0.6667, 0.2124], ["Si", 0.8333, 0.1667, 0.2124], ["C", 0.1667, 0.6667, 0.2257], ["C", 0.3333, 0.0, 0.2257], ["C", 0.1667, 0.1667, 0.2257], ["C", 0.3333, 0.5, 0.2257], ["C", 0.5, 0.8333, 0.2257], ["C", 0.5, 0.3333, 0.2257], ["C", 0.6667, 0.6667, 0.2257], ["C", 0.8333, 0.0, 0.2257], ["C", 0.6667, 0.1667, 0.2257], ["C", 0.8333, 0.5, 0.2257], ["C", 0.0, 0.8333, 0.2257], ["C", 0.0, 0.3333, 0.2257], ["H", 0.1667, 0.6667, 0.2483], ["H", 0.3333, 0.0, 0.2483], ["H", 0.1667, 0.1667, 0.2483], ["H", 0.3333, 0.5, 0.2483], ["H", 0.5, 0.8333, 0.2483], ["H", 0.5, 0.3333, 0.2483], ["H", 0.6667, 0.6667, 0.2483], ["H", 0.8333, 0.0, 0.2483], ["H", 0.6667, 0.1667, 0.2483], ["H", 0.8333, 0.5, 0.2483], ["H", 0.0, 0.8333, 0.2483], ["H", 0.0, 0.3333, 0.2483], ["Si", 0.1971, 0.6139, 0.8202], ["O", 0.4457, 0.4413, 0.7866], ["O", 0.8969, 0.1026, 0.6715], ["Si", 0.6759, 0.8415, 0.9319], ["O", 0.8201, 0.8336, 0.6589], ["O", 0.7778, 0.8393, 0.7651], ["O", 0.8953, 0.2858, 0.7067], ["O", 0.4816, 0.9698, 0.6136], ["O", 0.7225, 0.0216, 0.7922], ["Si", 0.8308, 0.5633, 0.7138], ["O", 0.4493, 0.0142, 0.7177], ["O", 0.2309, 0.2249, 0.816], ["Si", 0.6616, 0.3908, 0.8146], ["Si", 0.9121, 0.3571, 0.8365], ["Si", 0.6499, 0.8675, 0.7746], ["Si", 0.8807, 0.166, 0.7863], ["O", 0.7674, 0.5216, 0.8791], ["O", 0.4889, 0.472, 0.6136], ["O", 0.0308, 0.9423, 0.8091], ["Nd", 0.3835, 0.468, 0.8761], ["Si", 0.2211, 0.6147, 0.7542], ["O", 0.6442, 0.3183, 0.9665], ["Si", 0.5482, 0.4157, 0.686], ["O", 0.1947, 0.9771, 0.9103], ["O", 0.8565, 0.7296, 0.8389], ["O", 0.8192, 0.9077, 0.9144], ["O", 0.6152, 0.6633, 0.8697], ["O", 0.26, 0.14, 0.7724], ["O", 0.1941, 0.8436, 0.6139], ["O", 0.4763, 0.4934, 0.966], ["O", 0.4038, 0.3015, 0.7036], ["O", 0.7616, 0.5002, 0.7913], ["O", 0.314, 0.773, 0.6583], ["Si", 0.4092, 0.5681, 0.945], ["O", 0.0045, 0.0414, 0.9645], ["O", 0.1406, 0.3357, 0.6115], ["O", 0.9459, 0.3233, 0.8671], ["O", 0.3249, 0.8331, 0.9241], ["O", 0.6815, 0.8248, 0.6132], ["Si", 0.3362, 0.8932, 0.6343], ["O", 0.8577, 0.9881, 0.8469], ["O", 0.2929, 0.4728, 0.9215], ["O", 0.3554, 0.59, 0.7596], ["O", 0.4972, 0.9717, 0.9681], ["O", 0.3554, 0.0496, 0.8601], ["O", 0.2806, 0.7788, 0.8286], ["O", 0.1674, 0.056, 0.6875], ["Si", 0.1191, 0.0994, 0.7931], ["O", 0.6167, 0.3195, 0.612], ["Si", 0.3689, 0.2709, 0.7941], ["Nd", 0.9676, 0.7027, 0.7876], ["O", 0.6083, 0.471, 0.8366], ["Si", 0.8556, 0.8212, 0.7367], ["O", 0.9669, 0.6629, 0.6949], ["O", 0.836, 0.442, 0.9235], ["O", 0.5582, 0.5649, 0.6786], ["O", 0.9428, 0.2616, 0.814], ["O", 0.6295, 0.9099, 0.6767], ["Si", 0.4144, 0.5742, 0.7898], ["O", 0.0034, 0.1275, 0.7768], ["O", 0.3493, 0.651, 0.9657], ["O", 0.3484, 0.6613, 0.6114], ["Si", 0.4329, 0.9234, 0.7461], ["Si", 0.9986, 0.264, 0.6831], ["O", 0.5587, 0.3235, 0.6587], ["O", 0.2319, 0.5488, 0.8667], ["Si", 0.9192, 0.5746, 0.9452], ["O", 0.564, 0.3696, 0.9179], ["O", 0.6835, 0.8461, 0.9662], ["Si", 0.8338, 0.8328, 0.6252], ["Si", 0.4625, 0.3151, 0.6296], ["Nd", 0.0935, 0.4809, 0.9032], ["Si", 0.0007, 0.1851, 0.952], ["O", 0.363, 0.197, 0.9644], ["O", 0.6872, 0.2316, 0.888], ["O", 0.1533, 0.2945, 0.6938], ["O", 0.2692, 0.2243, 0.8822], ["O", 0.3244, 0.3013, 0.6525], ["O", 0.7603, 0.6498, 0.7295], ["O", 0.1085, 0.473, 0.7371], ["Si", 0.7916, 0.9358, 0.6807], ["O", 0.9729, 0.9765, 0.6127], ["O", 0.5448, 0.6799, 0.9255], ["O", 0.881, 0.4923, 0.7397], ["O", 0.1513, 0.6267, 0.7843], ["O", 0.6091, 0.9487, 0.9209], ["O", 0.8415, 0.6445, 0.9637], ["Si", 0.7042, 0.3778, 0.8996], ["O", 0.5509, 0.735, 0.7963], ["O", 0.2922, 0.5337, 0.8139], ["O", 0.3432, 0.1741, 0.611], ["O", 0.9999, 0.5147, 0.9659], ["Nd", 0.1943, 0.8652, 0.6938], ["O", 0.6888, 0.418, 0.7017], ["Si", 0.7153, 0.6077, 0.8577], ["O", 0.7418, 0.3109, 0.8297], ["Nd", 0.815, 0.0879, 0.8873], ["O", 0.9959, 0.2245, 0.9197], ["O", 0.0448, 0.6901, 0.9234], ["O", 0.0783, 0.9543, 0.8633], ["Nd", 0.5866, 0.1229, 0.6784], ["O", 0.8558, 0.1982, 0.6127], ["O", 0.5034, 0.2495, 0.8045], ["Si", 0.1835, 0.8519, 0.93], ["Si", 0.5076, 0.2543, 0.9444], ["O", 0.0117, 0.3675, 0.6573], ["O", 0.2773, 0.7665, 0.7372], ["O", 0.8328, 0.6898, 0.6131], ["Si", 0.2577, 0.2275, 0.6831], ["O", 0.5634, 0.8822, 0.748], ["O", 0.84, 0.9167, 0.7122], ["O", 0.3724, 0.0229, 0.6573], ["O", 0.0, 0.4858, 0.6112], ["Nd", 0.4581, 0.0059, 0.8246], ["Si", 0.4799, 0.9657, 0.9346], ["Si", 0.003, 0.3458, 0.6237], ["O", 0.143, 0.3223, 0.9671], ["Nd", 0.4751, 0.6811, 0.65], ["O", 0.4835, 0.113, 0.9274], ["Si", 0.934, 0.3753, 0.7363], ["Si", 0.2342, 0.0617, 0.8788], ["O", 0.0094, 0.8469, 0.7481], ["Si", 0.9488, 0.9104, 0.8421], ["O", 0.854, 0.1738, 0.9667], ["O", 0.0227, 0.5286, 0.8288], ["O", 0.1727, 0.8654, 0.9641], ["O", 0.8623, 0.2586, 0.7614], ["O", 0.4152, 0.9719, 0.7768]]}, "definitions": "The barrier for holes is the channel's valence edge less the insulator's, and that for electrons is the insulator's conduction edge less the channel's. By our own rule, the glass's valence edge passes over one filled level for every 20 anions, which in oxides usually puts it 0.2 to 0.7 eV under the highest, and with nitrogen can put it further. Its conduction edge passes over up to as many empty levels that are spread over fewer than ten atoms.", "run_times": ["r²SCAN and HSE06 on the channel's crystal in our DFT code (8 atoms): 8 s on 16 vCPUs (Intel Xeon).", "melt, quench and vibrations of the glass with PET-MAD, 6 runs (116 atoms): 2,160 to 2,812 s each on 4 vCPUs (AMD EPYC).", "r²SCAN relaxation of the glass in our DFT code, 6 runs (116 atoms): 204 to 504 s each on 16 vCPUs (AMD EPYC, Intel Xeon).", "levels of the glass in our DFT code, once with HSE06 and twice with dielectric-dependent PBE0, 6 runs (116 atoms): 212 to 333 s each on 16 vCPUs (AMD EPYC).", "melt and quench of the insulator on the channel with PET-MAD, 10 runs (296 atoms): 753 to 2,595 s each on 16 vCPUs (AMD EPYC, Intel Xeon).", "r²SCAN relaxation of the stack in our DFT code, 10 runs (392 atoms): 276 to 676 s each on 16 vCPUs (AMD EPYC, Intel Xeon)."]}